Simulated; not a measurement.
{"formula": "Cu2RuO5", "space_group": "C2/m", "property": "magnetic ground state among collinear orders", "method": {"name": "r²SCAN", "program": "dft", "known_error": "On insulators without a U in our tests, it told rightly whether a magnet has a net moment or is an antiferromagnet in 124 of 135, missed measured ordered moments by 0.4 μB on average, and gave an order to 9 of 22 that really have none. Its competing phases and elements may have used one too. Put on one zero, their energies agreed within 0.13 meV per atom in nine of ten, but about one magnetic run in fifty ended in another state."}, "notes": ["The moments are spins alone, and a site's is that within a sphere whose radius is about 0.4 of its atom's shortest bond. That holds only a third to three quarters of a 4d or 5d ion's spin.", "A label such as Cu1 counts that element's sites, in the structure's order.", "r²SCAN binds monovalent Cu in oxides too weakly against divalent Cu and the metal, by about 0.1 eV for each Cu atom in our test against measurement. So it makes Cu₂O unstable against CuO and Cu, though the real one is stable."], "caution": "Some of these results are doubtful; see the notes after them.", "values": {"magnetic_order": "antiferromagnetic", "kind_of_order_is_decided_in_this_method": true, "net_moment_μB_per_formula_unit": 0.0, "site_moments_μB": {"Cu1": [0.56, -0.56], "Cu2": [0.52, -0.52], "Ru": [0.65, -0.65], "O1": [0.25, -0.25], "O2": [0.15, -0.15], "O3": [0.2, -0.2], "O4": [0.03, -0.03]}, "list_of_orders": [{"order": "spins opposed in none of the Cu2–Cu2 pairs at 2.86 Å, none of the Cu1–Cu2 pairs at 2.98 Å, all of the Cu2–Ru pairs at 3.28 Å, all of the Cu1–Ru pairs at 3.44 Å, none of the Cu2–Ru pairs at 3.52 Å and all of the Cu1–Ru pairs at 3.80 Å", "energy_meV_per_magnetic_atom": -0.1}, {"order": "spins opposed in none of the Cu2–Cu2 pairs at 2.86 Å, all of the Cu1–Cu2 pairs at 2.98 Å, none of the Cu2–Ru pairs at 3.28 Å, all of the Cu1–Ru pairs at 3.44 Å, none of the Cu2–Ru pairs at 3.52 Å and all of the Cu1–Ru pairs at 3.80 Å (0.4 μB on Ru)", "energy_meV_per_magnetic_atom": 0}, {"order": "Cu opposed to Ru (spins opposed in none of the Cu2–Cu2 pairs at 2.86 Å, none of the Cu1–Cu2 pairs at 2.98 Å, all of the Cu2–Ru pairs at 3.28 Å, all of the Cu1–Ru pairs at 3.44 Å, all of the Cu2–Ru pairs at 3.52 Å and all of the Cu1–Ru pairs at 3.80 Å) (0.4 μB on Cu)", "energy_meV_per_magnetic_atom": 2.1}, {"order": "Cu opposed to Ru (spins opposed in none of the Cu2–Cu2 pairs at 2.86 Å, none of the Cu1–Cu2 pairs at 2.98 Å, all of the Cu2–Ru pairs at 3.28 Å, all of the Cu1–Ru pairs at 3.44 Å, all of the Cu2–Ru pairs at 3.52 Å and all of the Cu1–Ru pairs at 3.80 Å)", "energy_meV_per_magnetic_atom": 2.1}, {"order": "the ground state's order (spins opposed in all of the Cu2–Cu2 pairs at 2.86 Å, none of the Cu1–Cu2 pairs at 2.98 Å, all of the Cu2–Ru pairs at 3.28 Å, all of the Cu1–Ru pairs at 3.44 Å, none of the Cu2–Ru pairs at 3.52 Å and none of the Cu1–Ru pairs at 3.80 Å)", "energy_meV_per_magnetic_atom": 2.8}]}, "structure": {"cell": {"a": 9.551, "b": 6.343, "c": 8.154, "beta": 121.36}, "sites": [["Cu", "4e", 0.25, 0.25, 0], ["Cu", "4i", 0.0502, 0, 0.1997], ["Ru", "4i", 0.391, 0, 0.6848], ["O", "4i", 0.156, 0, 0.0367], ["O", "4i", 0.2547, 0, 0.4352], ["O", "4i", 0.3033, 0, 0.8266], ["O", "8j", 0.0302, 0.2792, 0.7615]], "relaxed_in": "r²SCAN", "starting_structure": "a calculated one from the Open Quantum Materials Database"}, "ground_state": {"method": "r²SCAN", "program": "dft", "energy_above_hull_meV_per_atom": 110}, "notes_on_the_results": {"notes": ["By their coarse meshes of k-points, the list's energies can be several meV off.", "Spins are opposed in all of the Cu2–Cu2 pairs at 2.88 Å and in none of the Cu1–Cu2 pairs at 2.92 Å. The pairs that O bridges at over 140° are Cu–O–Ru at 3.58 Å (158°), all parallel.", "This is the lowest state found from 34 collinear starts. The list's distances and energies, per Cu or Ru atom, are from rougher runs with fewer k-points, on the structure relaxed from parallel spins. With the two compared states relaxed and with the full k-points, this state lies 12.7 meV per Cu or Ru atom below the state that parallel spins led to. The order that is lowest in the list has no final run to set against this one, so the pattern of the opposed spins is in doubt. Some spins of a parallel start turned over by themselves, so there is no relaxed parallel state to compare with. One of the rougher runs did end with its spins parallel (0.2 to 0.5 μB on Cu and 0.1 μB on Ru), at +16.8 on the list's scale. The list leaves out further states, from +7.8 up.", "This order ends lower than in the list, after a relaxation that shifts atoms by up to 0.15 Å.", "Without a U, the gap in r²SCAN of a compound with moments on an open d shell can be several times too narrow.", "The ground state leaves out spin–orbit coupling, which is strong on Ru, and can change or remove the moments, and with them the order and any gap."]}}